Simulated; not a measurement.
{"subject": "InGaZnO₄ with W on 25% of the Ga sites (3.1×10²¹ cm⁻³)", "series": ["Dopants on 25% of the Ga sites of InGaZnO₄ (3.1×10²¹ cm⁻³)", "W on Ga in InGaZnO₄"], "host": {"name": "InGaZnO₄", "space_group": "R3m", "conventional_vectors_ang": {"a": [-1.655, 2.867, 0.0], "b": [3.311, 0.0, 0.0], "c": [0.0, 0.0, -25.765]}, "about": "Its lattice was relaxed beforehand in our DFT code, with r²SCAN. It's a crystal with its Ga and Zn in separate layers. Real IGZO has those mixed, and in transistors is mostly amorphous.", "conduction_edge_at": "Γ", "valence_edge_at": "0.33 of the way from Γ to Z"}, "cell": {"about": "One neutral dopant in a periodic cell with the undoped lattice, so the dopants form an ordered array, all of them substitutional, with no pairs, clusters or compensating defects. It doesn't show whether so much can be dissolved, or how much of it would be active in a real sample. In particular, one neutral dopant can't form a negative DX centre by taking another's electron.", "formula": "Zn4In4Ga3O16W", "nearest_dopants_apart_ang": 6.6, "vectors_ang": [[-3.311, 5.734, 0.0], [6.621, 0.0, 0.0], [0.0, -3.823, -8.588]]}, "structure": {"method": "r²SCAN in VASP 6.6.1 (our patched build), on a k-mesh of 4×4×4, shifted off Γ, with our own optimiser. PBEsol first relaxed 7 starts with no symmetry in a cell of 63 atoms: the dopant on its site, with its neighbours moved out or in, with a bond broken in either of two ways, and shaken. r²SCAN then relaxed the lowest few there, each with the symmetry that it nearly had, and the best once more with no symmetry and a bond stretched. That search was repeated in a cell of 28 atoms, where free electrons cost more, and its best form, if new, was tried too. The lowest, and up to five others that might be lower at this concentration, were then relaxed in this cell. A form with less symmetry is taken only if it's lower by about 0.03 eV. In r²SCAN, a dopant whose valence differs from the replaced atom's began with a moment, and unless one is given lost it, or was lower without it. A hybrid's own relaxation, which wasn't run, might trap a carrier that this leaves free. On a k-mesh of 6×6×6, shifted off Γ, the best form's forces were large, so it was relaxed again there. The other forms' energies are from before that, on the first mesh.", "known_error": "The search can miss a lower form for a dopant with two or more spare electrons. ", "site": "Ga site, beside 5 O", "point_group": "m", "keeps_the_site's_symmetry": false, "dopant's_move_ang": 0.29, "bonds_ang": ["O 1.907", "O 2.036", "O 2.036", "O 2.054", "O 2.057"], "moment_bohr_magnetons": 2.6, "the_replaced_atom's_bonds_ang": ["O 1.911", "O 1.911", "O 1.911", "O 1.954", "O 1.971"], "atoms_near_the_dopant_ang": ["W 0.000 0.000 0.000", "O -1.648 0.952 0.117", "O 1.900 0.732 0.012", "O 0.316 -2.012 0.013", "O 0.158 -0.091 2.046", "O 0.183 -0.106 -2.046", "Zn -1.495 0.863 -2.565", "Ga -3.127 -0.215 0.066", "Ga -1.378 2.815 0.066", "Zn 1.920 0.793 -2.505", "Zn 0.273 -2.060 -2.505"], "other_forms": [{"energy_over_it_eV": 0.06, "site": "Ga site, beside 5 O", "point_group": "3m", "keeps_the_site's_symmetry": true, "dopant's_move_ang": 0.02, "bonds_ang": ["O 1.947", "O 1.947", "O 1.947", "O 2.044", "O 2.080"], "moment_bohr_magnetons": 2.31}], "notes": ["Another site or form lies close, and the other methods might prefer it."]}, "lattice_strain": {"method": "r²SCAN in VASP 6.6.1 (our patched build): the doped cell's stress, less the undoped cell's and corrected for the plane waves' cutoff and the forces left on its atoms, over the host's stiffness. This is the strain that would free the cell, to first order, averaged over the dopant's orientations. It includes the free carriers' own effect. The bands below are at the undoped lattice, and the gap's further change is the undoped host's under this strain, in r²SCAN.", "known_error": "Against measured lattices, for 17 dopants in Si, Ge, diamond, GaAs, GaSb and two oxides, the median error in the strain over the dopants' density was 0.25 Å³, or 9%, with every sign right, which passed our check. In those oxides, Nb's in SrTiO₃ was 1% too large, and Sn's in In₂O₃ 37% too small. It has no layered host. ", "mean_linear_strain_percent": 0.874, "by_axis_percent": {"across c": 1.001, "along c": 0.619}, "linear_strain_over_the_dopants'_density_ang3": 2.85, "gap's_further_change_eV": -0.095}, "bands": {"method": "Each method is a self-consistent run in VASP 6.6.1 (our patched build) on the structure above, with a Gaussian smearing of 0.08 eV and no spin–orbit coupling. Our own script unfolds its orbitals by projecting them on the host's Bloch states. A doped cell's band edge is where most of the weight of the host's edge state has gone, so the dopant's own states may lie in the gap beyond it. Where the dopant splits degenerate states, an edge or valley is the mean of those that fold onto one k-point of the cell. Changes are from the same cell with no dopant, and an edge's own shift is against the mean potential at the cores of the host's atoms beyond the dopant's neighbours. A share on an atom is that of the weight within all the atoms' spheres. Carriers count as free where over half of their orbital (or 35%, if that gives a whole number of them) lies on the host's few states nearest the edge, or nearly all on its nearest dozen, and the edge itself holds some. Two filled orbitals that share one such state evenly count as one. The plane waves reach 430 eV, with the PAW files Ga_d_GW, In_d_GW, O_GW, W_sv and Zn_GW. The undoped host's Fermi surface for that many carriers comes from fine k-meshes of its primitive cell, in the same method, at 0 K, and gives the rigid bands' values. The unfolded band's shift and slope at 1 or 2 pairs of k-points then give the values with the dopant, and those with the same carriers in a uniform background in its place. Those points lie away from the array's Bragg planes, on HSE06's surface for the nearest of 0.5, 1, 2 or 3 carriers in the cell. An ordered array also slows an orbital just by mixing in the host's states that it folds nearby, as a random alloy wouldn't. So the slope is divided by that which the same mixture of up to 14 of the nearest would have in the rigid bands. The Fermi level and the edges keep the array's repulsion between those states, except among nearly level ones, whose mean is taken. The optical mass is ne²/ε₀ωp², with ωp unscreened, so a measured plasma edge lies lower by about √ε∞. It has no enhancement by phonons. None of these functionals has the carriers' dynamical screening, which narrows a real doped crystal's gap, and only the hybrid has part of their exchange. The absorption edge is the lowest vertical transition that the carriers don't block, whether or not it's allowed, with no excitons or band tails. The band that holds no carriers is taken to shift as its edge does. Levels are from the doped cell's valence edge, and their ranges are over the k-points that were run. The dopant's own are the states with over a quarter of their weight on it, within the energies that were looked at. For these levels, an edge that isn't well defined is taken as the undoped cell's, aligned by the potential at the cores, or, in a cell with no free carriers or partly filled band, as its lowest empty level, if that is higher.", "known_error": "The masses missed our check against measured plasma energies: for 10 pairs of host and dopant, HSE06's median error was 32%, and the meta-GGAs' 19 to 34%. In HSE06, Mo in In₂O₃ got no mass, and counts as a miss. P in Ge was within 1%, Sn in In₂O₃ about 10% too light, C in GaAs 45% too heavy, and Nb in SrTiO₃ 65% too light. Two labs' masses for Al in ZnO themselves differ by a factor of 1.8. The rise of the absorption edge, or of the Fermi level over the valence edge, missed our check: for 10 donors in oxides and GaN, HSE06's was always above the measured one, by a median of 0.24 eV, or 82%, and the meta-GGAs' by 0.23 to 0.29 eV. It had the right order in 39 of the 41 pairs of one lab's samples that differ by over 0.05 eV. The gap's narrowing by carriers missed our check: for Si in β-Ga₂O₃ and Zn in GaAs, HSE06 gave only about 12% of that inferred from measurements, and the meta-GGAs about 5%. Which of a dopant's carriers are bound, and its own levels, weren't checked against measurements, and one dopant in a cell can't be a mixture of charge states. Mo on 6.25% of In₂O₃'s In sites has no free electrons here in HSE06, though measured Mo-doped films have 2 to 5×10²⁰ cm⁻³. In our tests on F in ZnO and Al in Si, a cutoff of 620 eV with finer grids moved the meta-GGAs' change of gap, Fermi level and mass by at most 1%. For Al in 54 atoms of Si, a finer k-mesh moved HSE06's by 3%, 1% and under 1%. The array's shape matters. For 147 dopants in two shapes of cell, scaled to one concentration, r²SCAN's change of gap differed by a median of 0.012 eV (28% of it), and for one in ten by over 0.04 eV, or more than its own size. Between two shapes of cell, for 120 donors and acceptors in r²SCAN, the dopant's effect on the Fermi level differed by a median of 0.006 eV (2% of its depth), and for one in ten by over 0.04 eV (9%). Its effect on the mass differed by under 4% of the mass for nine in ten. ", "HSE06, a screened hybrid": {"k_mesh": "3×3×3, through Γ", "spin": "It was started with a moment, and the array's moments are all parallel. An edge's level is the two spins' mean.", "outcome": "States that aren't host-like lie at the Fermi level and pin it, so each dopant gives about 0.12 free electrons to the host's conduction band, or 3.7×10²⁰ cm⁻³. That is our estimate of what the band holds once it has one Fermi level with those states, whose own levels are held fixed. The run's coarse k-mesh counts 0.15. It's more sensitive still to the dopant's bonds, which are r²SCAN's in every method. ", "moment_bohr_magnetons": {"in_the_dopant's_sphere": 2.01, "in_its_neighbours'": 0.16}, "undoped_gap_eV": 2.996, "conduction_edge": {"shift_eV": -0.244, "weight_kept_percent": 61, "on_the_dopant_percent": 16.0, "split_in_the_majority_spin_between": [{"shift_eV": -0.602, "weight_percent": 61}, {"shift_eV": 1.012, "weight_percent": 27}], "minority_spin_over_majority_eV": 0.718}, "valence_edge": {"shift_eV": -0.071, "weight_kept_percent": 92, "on_the_dopant_percent": 1.0, "minority_spin_over_majority_eV": 0.074}, "conduction_band_at_the_level_that_0.5_electrons_for_each_dopant_would_reach": {"slope_over_the_undoped_band's": 0.88, "with_only_the_seven_nearest_put_down_to_the_array": 0.87, "with_the_array's_own_slowing": 0.82, "weight_kept_percent": 81, "on_the_dopant_percent": 9.7, "mostly_in_its_shell": "d", "on_the_replaced_atom_when_undoped_percent": 4.5}, "dopant's_own_levels": [{"shell": "d", "lies": "in the conduction band", "spin": "majority", "mean_eV": 2.95, "range_eV": [2.82, 3.15], "filled_percent": 100, "on_the_dopant_percent": 70}, {"shell": "d", "lies": "in the conduction band", "spin": "majority", "mean_eV": 3.57, "range_eV": [3.46, 3.62], "filled_percent": 96, "on_the_dopant_percent": 72}, {"shell": "d", "lies": "in the conduction band", "spin": "majority", "mean_eV": 5.22, "range_eV": [5.15, 5.31], "filled_percent": 0, "on_the_dopant_percent": 57}], "energies_looked_at_eV": [-1.1, 6.3], "notes": ["The sampled k-points lie too far beyond this Fermi surface to give a mass with the dopant."]}, "r²SCAN, a meta-GGA": {"k_mesh": "6×6×6, shifted off Γ", "spin": "It was started with a moment, and the array's moments are all parallel. An edge's level is the two spins' mean.", "outcome": "The dopant mixes so strongly with the host's conduction band that its electrons are neither clearly free nor clearly bound, so they are given no number, Fermi level or mass.", "moment_bohr_magnetons": {"cell": 2.6, "in_the_dopant's_sphere": 1.8, "in_its_neighbours'": 0.17}, "undoped_gap_eV": 1.748, "conduction_edge": {"note": "It isn't well defined, since the dopant spreads its weight over levels that lie well apart.", "split_in_the_majority_spin_between": [{"shift_eV": -0.257, "weight_percent": 76}, {"shift_eV": 0.982, "weight_percent": 13}]}, "valence_edge": {"shift_eV": -0.122, "weight_kept_percent": 92, "on_the_dopant_percent": 1.1, "minority_spin_over_majority_eV": 0.049}, "dopant's_own_levels": [{"shell": "d", "lies": "in the conduction band", "spin": "majority", "mean_eV": 2.37, "range_eV": [1.94, 2.51], "filled_percent": 100, "on_the_dopant_percent": 68}, {"shell": "d", "lies": "in the conduction band", "spin": "majority", "mean_eV": 3.09, "range_eV": [2.86, 3.17], "filled_percent": 78, "on_the_dopant_percent": 69}, {"shell": "d", "lies": "in the conduction band", "spin": "majority", "mean_eV": 3.74, "range_eV": [3.18, 4.1], "filled_percent": 1, "on_the_dopant_percent": 59}, {"shell": "d", "lies": "in the conduction band", "spin": "minority", "mean_eV": 4.82, "range_eV": [4.01, 5.33], "filled_percent": 0, "on_the_dopant_percent": 62}], "energies_looked_at_eV": [-1.0, 5.4]}, "TASK, a meta-GGA made for band gaps": {"k_mesh": "6×6×6, shifted off Γ", "spin": "It was started with a moment, and the array's moments are all parallel. An edge's level is the two spins' mean.", "outcome": "States that aren't host-like lie at the Fermi level and pin it, so each dopant gives about 0.16 free electrons to the host's conduction band, or 4.9×10²⁰ cm⁻³. That is our estimate of what the band holds once it has one Fermi level with those states, whose own levels are held fixed. The run's coarse k-mesh counts 0.08. It's more sensitive still to the dopant's bonds, which are r²SCAN's in every method. ", "moment_bohr_magnetons": {"cell": 2.88, "in_the_dopant's_sphere": 2.09, "in_its_neighbours'": 0.07}, "undoped_gap_eV": 2.669, "conduction_edge": {"shift_eV": -0.229, "weight_kept_percent": 56, "on_the_dopant_percent": 17.0, "split_in_the_majority_spin_between": [{"shift_eV": -0.631, "weight_percent": 56}, {"shift_eV": 0.494, "weight_percent": 11}, {"shift_eV": 0.841, "weight_percent": 28}], "minority_spin_over_majority_eV": 0.805}, "valence_edge": {"shift_eV": -0.075, "weight_kept_percent": 93, "on_the_dopant_percent": 1.1, "minority_spin_over_majority_eV": 0.061}, "conduction_band_at_the_level_that_one_electron_for_each_dopant_would_reach": {"slope_over_the_undoped_band's": 0.97, "at_each_pair_of_k_points": [0.97, 0.97], "with_only_the_seven_nearest_put_down_to_the_array": 0.96, "with_the_array's_own_slowing": 0.91, "weight_kept_percent": 86, "on_the_dopant_percent": 6.2, "mostly_in_its_shell": "d", "on_the_replaced_atom_when_undoped_percent": 4.8}, "dopant's_own_levels": [{"shell": "d", "lies": "in the conduction band", "spin": "majority", "mean_eV": 2.59, "range_eV": [2.14, 2.71], "filled_percent": 100, "on_the_dopant_percent": 69}, {"shell": "d", "lies": "in the conduction band", "spin": "majority", "mean_eV": 3.32, "range_eV": [3.24, 3.38], "filled_percent": 94, "on_the_dopant_percent": 72}, {"shell": "d", "lies": "in the conduction band", "spin": "majority", "mean_eV": 4.1, "range_eV": [3.6, 4.42], "filled_percent": 0, "on_the_dopant_percent": 62}], "energies_looked_at_eV": [-1.1, 6.0], "notes": ["The sampled k-points lie too far beyond this Fermi surface to give a mass with the dopant."]}, "LAK, a meta-GGA made for gaps and bonding": {"k_mesh": "6×6×6, shifted off Γ", "spin": "It was started with a moment, and the array's moments are all parallel. An edge's level is the two spins' mean.", "outcome": "The dopant mixes so strongly with the host's conduction band that its electrons are neither clearly free nor clearly bound, so they are given no number, Fermi level or mass.", "moment_bohr_magnetons": {"cell": 2.75, "in_the_dopant's_sphere": 1.93, "in_its_neighbours'": 0.19}, "undoped_gap_eV": 1.981, "conduction_edge": {"note": "It isn't well defined, since the dopant spreads its weight over levels that lie well apart.", "split_in_the_majority_spin_between": [{"shift_eV": -0.341, "weight_percent": 69}, {"shift_eV": 0.838, "weight_percent": 14}, {"shift_eV": 1.175, "weight_percent": 11}]}, "valence_edge": {"shift_eV": -0.097, "weight_kept_percent": 92, "on_the_dopant_percent": 1.1, "minority_spin_over_majority_eV": 0.056}, "dopant's_own_levels": [{"shell": "d", "lies": "in the conduction band", "spin": "majority", "mean_eV": 2.37, "range_eV": [2.0, 2.5], "filled_percent": 100, "on_the_dopant_percent": 69}, {"shell": "d", "lies": "in the conduction band", "spin": "majority", "mean_eV": 3.08, "range_eV": [2.93, 3.15], "filled_percent": 87, "on_the_dopant_percent": 71}, {"shell": "d", "lies": "in the conduction band", "spin": "majority", "mean_eV": 3.94, "range_eV": [3.26, 4.3], "filled_percent": 0, "on_the_dopant_percent": 61}, {"shell": "d", "lies": "in the conduction band", "spin": "minority", "mean_eV": 5.37, "range_eV": [4.49, 6.21], "filled_percent": 0, "on_the_dopant_percent": 58}], "energies_looked_at_eV": [-1.0, 5.6]}}, "run_times": ["PBEsol relaxation of a doped cell in VASP, 14 runs (28 to 63 atoms): 150 to 1,272 s each on 8 vCPUs (AMD EPYC).", "r²SCAN relaxation of a doped cell in VASP, 13 runs (28 to 63 atoms): 1,013 to 6,152 s each on 32 vCPUs (AMD EPYC, Intel Xeon).", "r²SCAN relaxation of a doped cell in VASP, 3 runs (28 atoms): 1,373 to 1,603 s each on 16 vCPUs (AMD EPYC).", "r²SCAN stress of the doped cell in VASP, 2 runs (28 atoms): 1,672 to 2,081 s each on 32 vCPUs (Intel Xeon).", "r²SCAN stress of the undoped cell in VASP (28 atoms): 1,023 s on 16 vCPUs (AMD EPYC).", "r²SCAN bands of the doped cell in VASP (28 atoms): 1,276 s on 32 vCPUs (Intel Xeon).", "r²SCAN bands of the undoped cell in VASP (28 atoms): 723 s on 16 vCPUs (AMD EPYC).", "TASK bands of the doped cell in VASP (28 atoms): 1,527 s on 32 vCPUs (AMD EPYC).", "TASK bands of the undoped cell in VASP (28 atoms): 800 s on 16 vCPUs (Intel Xeon).", "LAK bands of the doped cell in VASP (28 atoms): 1,588 s on 32 vCPUs (AMD EPYC).", "LAK bands of the undoped cell in VASP (28 atoms): 566 s on 16 vCPUs (AMD EPYC).", "HSE06 bands of the doped cell in VASP (28 atoms): 11,341 s on 32 vCPUs (AMD EPYC).", "HSE06 bands of the undoped cell in VASP (28 atoms): 3,127 s on 32 vCPUs (AMD EPYC)."]}